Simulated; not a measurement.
{"formula": "V5Ru6Ge", "space_group": "P2/m", "property": "Mössbauer parameters", "of": {"nucleus": "99Ru"}, "method": {"name": "r²SCAN", "program": "dft", "known_error": "In our tests its isomer shifts missed 11 measured ones by 0.06 mm/s on average, of a range of 1.9."}, "notes": ["The parameters are for atoms at rest. Velocities are for the γ ray of 89.4 keV. The coupling is eQVzz, for the excited level's tabulated quadrupole moment Q of +231 mb (Stone, IAEA, INDC(NDS)-0833, 2021). A site's number counts its element's sites in the structure's order.", "The hyperfine field rests on the calculated magnetic order, leaves out its orbital and dipolar parts, which can be as large, and isn't given as a value. In our tests on two oxides, with parallel spins, it was 0.9 and 2.9 times the measured one.", "The isomer shift is against Ru metal, from the density at the nucleus by a straight line that is fitted to the measured shifts of 11 sites. Four of those are complex ions, which we calculated in salts of our own choice. We haven't compared this nucleus's calculated couplings with measured ones.", "The gradients are those of the magnetic state, whose order, uneven filling of the orbitals or slight distortion can give a site a gradient or an asymmetry that the structure's symmetry forbids.", "The remaining notes are on the crystal's structure and ground state.", "r²SCAN can give a metal moments that are too large, or that the real one lacks, and can choose the wrong order."], "structure": {"cell": {"a": 4.261, "b": 5.876, "c": 6.68, "beta": 105.69}, "sites": [["V", "1a", 0, 0, 0], ["V", "2m", 0.3554, 0, 0.6525], ["V", "2n", 0.357, 0.5, 0.6537], ["Ru", "2j", 0.5, 0.2474, 0], ["Ru", "4o", 0.1339, 0.2489, 0.3214], ["Ge", "1b", 0, 0.5, 0]], "relaxed_in": "r²SCAN", "starting_structure": "a calculated one from the Alexandria database"}, "values": {"sites": {"Ru1": {"isomer_shift_mm_per_s": -0.2, "quadrupole_coupling_mm_per_s": 0.19, "Vzz_1e21_V_per_m2": 2.49, "asymmetry": 0.65, "Vzz_axis": "at 37° to its shortest bond (to V)", "contact_hyperfine_field_T": null}, "Ru2": {"isomer_shift_mm_per_s": -0.01, "quadrupole_coupling_mm_per_s": 0.14, "Vzz_1e21_V_per_m2": 1.78, "asymmetry": 0.31, "Vzz_axis": "at 55° to its shortest bond (to V)", "contact_hyperfine_field_T": null}}, "mean_isomer_shift_mm_per_s": -0.07}, "ground_state": {"method": "r²SCAN", "program": "dft", "energy_above_hull_meV_per_atom": 2, "magnetic_order": "antiferromagnetic"}, "notes_on_the_results": {"notes": ["At Ru1 the calculation gives a contact hyperfine field of size 2.9 T.", "At Ru2 the calculation gives a contact hyperfine field of size 1.4 T.", "By Löwdin's projections, Ru1's d orbitals hold 7.42 electrons, and dxy + dx²−y² − (dxz + dyz)/2 − dz² is +0.04, with z along the axis of Vzz; Ru2's d orbitals hold 7.39 electrons, and dxy + dx²−y² − (dxz + dyz)/2 − dz² is 0.00, with z along the axis of Vzz. These counts move charge from anions to cations, so they compare only between sites with like neighbours, and to about 0.03 electron. A positive imbalance makes Vzz more positive, but uneven p orbitals, which aren't counted, often outweigh it."]}, "run_times": {"this_property": ["r²SCAN single point with electric field gradients, 2 runs (24 atoms, spin-polarised): 89 s (280 k-points) and 3.5 min (560 k-points) on 16 vCPUs (AMD EPYC).", "r²SCAN single point (24 atoms, 280 k-points, spin-polarised): 2.1 min on 16 vCPUs (AMD EPYC).", "Together these used 1.9 vCPU-hours."]}}